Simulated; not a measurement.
{"formula": "La3Ir8In", "space_group": "R3m", "property": "optical response and colour of a metal", "method": {"name": "r²SCAN", "program": "dft", "known_error": "In our tests on 21 metals, its reflectance near 633 nm missed the measured one by 4 percentage points in the median, but by 19 to 28 in copper, TiN and AuAl₂, and in an earlier test by 38 in VN."}, "notes": ["The spectrum is that of independent particles, without local fields or spin–orbit coupling. The free electrons' damping isn't calculated, but taken as 0.1 eV. The transitions between bands are smeared by 0.1 eV, and their lifetimes, which would smooth peaks and dips, are left out.", "A reflectance is a flat surface's at normal incidence, and the colour is that of its mirror reflection in daylight. They and ε are means over polarisations. The film is free-standing and has that mean ε, and the sunlight is AM1.5G. The sphere is far smaller than the wavelength, and a value for a range is a mean over photon energy.", "r²SCAN misplaces the f levels of La, so the transitions from or to them are unreliable.", "The lowest plasmon is taken as the first energy at which ε₁ rises through zero with an ε₂ under 2, or under 5 if that zero is sharp. The strongest peak of energy loss can lie far higher. Over 8 eV ε₁ often grazes zero, so the plasmon can be many eV wide, and another zero could have counted. Its energy hasn't been tested against measurement."], "structure": {"cell": {"a": 5.409, "c": 26.493}, "sites": [["La", "3a", 0, 0, 0], ["La", "3a", 0, 0, 0.127], ["La", "3a", 0, 0, 0.5053], ["Ir", "3a", 0, 0, 0.3142], ["Ir", "3a", 0, 0, 0.8143], ["Ir", "9b", 0.166, 0.834, 0.8993], ["Ir", "9b", 0.1681, 0.8319, 0.3965], ["In", "3a", 0, 0, 0.6287]], "relaxed_in": "r²SCAN", "starting_structure": "a calculated one from the Alexandria database"}, "values": {"unscreened_plasma_energy_of_free_electrons_eV": 2.54, "polarisation_of_plasmon_and_onset": "none, as they are those of the mean ε", "lowest_plasmon_eV": 13.16, "interband_onset_eV": null, "reflectance_percent": {"450 nm": 58, "550 nm": 61, "633 nm": 68, "650 nm": 68}, "permittivity_at_633_nm": {"ε1": -12, "ε2": 32}, "interband_ε2": {"0.5 eV": 78, "0.75 eV": 55, "1 eV": 54, "1.25 eV": 49, "1.5 eV": 51, "2 eV": 29, "3 eV": 14, "5 eV": 10}, "plasmonic_quality_−ε1/ε2_at_633_nm": 0.37, "colour_CIELAB": {"L*": 83, "a*": 2, "b*": 4, "C*": 5}, "sunlight_absorbed_by_an_opaque_piece_percent": 36, "daylight_through_a_10_nm_film_percent": 17, "width_of_hyperbolic_range_eV": 0.0, "absorption_of_a_small_sphere_in_water_um2_per_um3": {"400 to 700 nm": 13, "700 to 1350 nm": 2.9}, "mean_interband_ε2_from_800_to_2500_nm": 55}, "ground_state": {"method": "r²SCAN", "program": "dft", "energy_above_hull_meV_per_atom": 53, "magnetic_order": "none"}, "notes_on_the_results": {"notes": ["The free electrons' plasma energy is 2.54 eV (2.6 across c and 2.5 along c). The mean ε₁ first rises through zero at 0.60 eV, but with an ε₂ of 68 that is too damped to count as a plasmon. The lowest zero that is sharp, or has little loss, is the plasmon at 13.16 eV.", "The mean ε₂ of the transitions between bands is already over 1 at 0.3 eV, the lowest energy that is looked at, so no onset is given. A clear window, in which it stays under 1 just above the plasmon, is looked for only where the plasmon lies under 5 eV.", "At 633 nm, depending on the polarisation, it reflects 66% across c and 71% along c, a contrast of 5 points.", "The absorption of a small sphere of it in water has no strong, clear peak between 0.5 and 5 eV, but rises to 52 μm² per μm³ by 5 eV. The sphere's plasmon needs ε₁ near −3.5 and a small ε₂.", "From 0.54 eV to 0.64 eV, ε₁ is negative for one polarisation and positive for another. But to count as hyperbolic it has to be larger in size than ε₂ in both, and no such range is 0.05 eV wide. Within that stretch it comes nearest at 0.58 eV, where ε is −4.4 + 73i across c and 4.7 + 66i along c."]}, "run_times": {"this_property": ["r²SCAN single point with independent-particle optics (12 atoms, 256 k-points, 235 bands, k·p interpolation between the k-points): 4.2 min on 4 vCPUs (Intel Xeon)."]}}